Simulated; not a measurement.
{"formula": "CaMgGe2O6", "space_group": "C2/c", "property": "electric field gradients and quadrupole couplings", "method": {"name": "r²SCAN", "program": "dft", "known_error": "In our tests on 74 crystals, 83 quadrupole couplings of various elements lay typically 10% from the measured ones, and within 25% four times in five, though small ones can be far off."}, "notes": ["The gradients are for atoms at rest. Vzz is the tensor's principal value of largest size. A coupling is the size of eQVzz/h, for the isotope's tabulated quadrupole moment Q (Stone, IAEA, INDC(NDS)-0833, 2021). A site's number counts its element's sites in the structure's order.", "The remaining notes are on the crystal's structure and ground state.", "The gap in r²SCAN is typically 20 to 30% too narrow, by our tests."], "values": {"sites": {"Ca": {"Vzz_1e21_V_per_m2": 3.18, "asymmetry": 0.62, "isotope": "43Ca", "quadrupole_coupling_size_MHz": 3.13, "highest_NQR_line_MHz": 0.645}, "Mg": {"Vzz_1e21_V_per_m2": -0.164, "asymmetry": 0.68, "Vzz_axis": "towards a neighbouring O", "isotope": "25Mg", "quadrupole_coupling_size_MHz": 0.788, "highest_NQR_line_MHz": 0.22}, "Ge": {"Vzz_1e21_V_per_m2": -11.8, "asymmetry": 0.58, "isotope": "73Ge", "quadrupole_coupling_size_MHz": 56.0, "highest_NQR_line_MHz": 9.08}, "O1": {"Vzz_1e21_V_per_m2": 10.0, "asymmetry": 0.1, "isotope": "17O", "quadrupole_coupling_size_MHz": 6.2, "highest_NQR_line_MHz": 1.86}, "O2": {"Vzz_1e21_V_per_m2": 9.97, "asymmetry": 0.05, "isotope": "17O", "quadrupole_coupling_size_MHz": 6.17, "highest_NQR_line_MHz": 1.85}, "O3": {"Vzz_1e21_V_per_m2": 9.76, "asymmetry": 0.57, "isotope": "17O", "quadrupole_coupling_size_MHz": 6.04, "highest_NQR_line_MHz": 1.72}}}, "structure": {"cell": {"a": 10.124, "b": 8.948, "c": 5.431, "beta": 105.26}, "sites": [["Ca", "4e", 0, 0.1948, 0.25], ["Mg", "4e", 0, 0.5886, 0.25], ["Ge", "8f", 0.2157, 0.0991, 0.7726], ["O", "8f", 0.1081, 0.4088, 0.1333], ["O", "8f", 0.1356, 0.2633, 0.6591], ["O", "8f", 0.1411, 0.0286, 0.0144]], "relaxed_in": "r²SCAN", "starting_structure": "a calculated one from the Materials Cloud three-dimensional crystals database, as copied in the data set Massive Atomic Diversity"}, "ground_state": {"method": "r²SCAN", "program": "dft", "energy_above_hull_meV_per_atom": 0, "magnetic_order": "none"}, "run_times": {"this_property": ["r²SCAN single point with electric field gradients (20 atoms, 180 k-points): 9 s on 16 vCPUs (Intel Xeon)."]}}